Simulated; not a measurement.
{"formula": "K3La3PuO8", "space_group": "R-3m", "property": "effective masses", "method": {"name": "r²SCAN without spin–orbit coupling or phonons, as the bare bands' conductivity masses, averaged over each edge's carriers at 300 K", "program": "The DFT code and BoltzTraP2 26.3.1"}, "notes": ["A carrier's mass is the harmonic mean over directions.", "The distance to the next band is the least at one k-point, among the states within 0.1 eV of the edge.", "The masses are averaged over magnetic domains.", "A density-of-states mass is that of one band with both spins which would hold as many carriers.", "The moments are held in their order, which a real crystal may have lost at 300 K. Another order, even of nearly the same energy, can halve or double a heavy mass.", "Values are capped at 50 mₑ. A heavier mass is only rough, and the interpolation's noise can make it far too light.", "In reality an actinide's 5f bands are much changed by spin–orbit coupling and by correlation, which are left out, so the figures for any edge that is made of them are only a rough guide.", "Coordinates of k are in the reciprocal axes of the conventional cell.", "The remaining notes are on the crystal's structure and ground state.", "A partly filled 5f shell has several states in r²SCAN, and a calculation can end in one that is up to 0.1 eV per atom above the lowest, with another gap and another ranking of the magnetic orders.", "r²SCAN puts the filled 5f levels of plutonium too high and the empty ones too low, so the real gap may be much wider than r²SCAN's, as it was by 1.5 to 2 eV in our tests of three dioxides.", "r²SCAN can choose the wrong magnetic order, or give one to a crystal that really has none."], "caution": "Some of these results are doubtful; see the notes after them.", "values": {"electron_mass_mₑ": 9.1, "electron_masses_by_direction_mₑ": {"in the ab plane": 6.3, "along c": "over 50"}, "electron_density_of_states_mass_mₑ": 8.1, "effective_density_of_conduction_states_at_300_K_per_cm3": 5.8e+20, "conduction_bottom_at": "zone-boundary point k = (0.5, 0, 0.5)", "distance_to_the_next_conduction_band_of_its_spin_eV": 0.04, "distance_to_the_conduction_bottom_of_the_other_spin_eV": 0.95, "hole_mass_mₑ": 7.5, "hole_masses_by_direction_mₑ": {"in the ab plane": 5.2, "along c": "over 50"}, "hole_density_of_states_mass_mₑ": 5.4, "effective_density_of_valence_states_at_300_K_per_cm3": 3.2e+20, "valence_top_at": "Γ", "distance_to_the_next_valence_band_of_its_spin_eV": 0.01, "distance_to_the_valence_top_of_the_other_spin_eV": 1.88}, "structure": {"cell": {"a": 7.342, "c": 18.725}, "sites": [["K", "9d", 0.5, 0, 0.5], ["La", "9e", 0.5, 0, 0], ["Pu", "3a", 0, 0, 0], ["O", "6c", 0, 0, 0.27], ["O", "18h", 0.1542, 0.8458, 0.0593]], "relaxed_in": "r²SCAN", "starting_structure": "a calculated one from the Alexandria database"}, "ground_state": {"method": "r²SCAN", "program": "dft", "energy_above_hull_meV_per_atom": 39, "magnetic_order": "ferromagnetic", "kind_of_order_is_decided_in_this_method": false}, "notes_on_the_results": {"notes": ["Electrons, whose edge lies at the zone-boundary point k = (0.5, 0, 0.5): 6.32 mₑ in the ab plane and 73 along c, with a harmonic mean of 9.09. Their density-of-states mass, that of one band with both spins which would hold as many carriers as all their valleys do, is 8.08 mₑ. At the edge's own wavevector, the next band of its spin lies 0.24 eV higher. Among the states within 0.1 eV of the edge, that vertical distance falls to about 0.04 eV. The other spin's edge lies about 0.95 eV higher.", "Holes, whose edge lies at Γ: 5.16 mₑ in the ab plane and 74 along c, with a harmonic mean of 7.49. Their density-of-states mass, that of one band with both spins which would hold as many carriers as all their valleys do, is 5.41 mₑ. At the edge's own wavevector, the next band of its spin lies 0.06 eV lower. Among the states within 0.1 eV of the edge, that vertical distance falls to about 0.01 eV. The other spin's edge lies about 1.88 eV lower.", "The gap of these bands, 1.28 eV, is well under HSE06's, 3.15, so their edges may be other states than the real ones, or have other shapes.", "The remaining notes are on the crystal's structure and ground state.", "The ground state's moments on plutonium are the spins alone, without the orbital moments that spin–orbit coupling brings. The real moments on plutonium, and their order, may be quite different, or they may vanish.", "The magnetic order is undecided, since the lowest states are too close to rank with confidence.", "The gap depends on the order: in r²SCAN and on the same k-points, another state, with opposed spins and no net moment, has a gap that is 0.08 eV wider.", "A distortion to a lower symmetry shifts atoms by up to 0.01 Å, which is averaged out in the structure that is given."], "on_the_method": {"known_error": "We have no test on magnets or on bands as narrow as its electrons' and holes', whose masses depend strongly on the functional, and whose real carriers often hop as small polarons."}}, "run_times": {"this_property": ["r²SCAN single point with band energies, 5 runs (15 atoms, 5×5×5 k-mesh, spin-polarised): from 57 s (bands at 57 k-points) to 1.8 min (bands at 320 k-points) on 16 vCPUs (Intel Xeon), summing to 6.8 min.", "BoltzTraP2, band interpolation and Boltzmann transport (15 atoms, 5 bands, 375 irreducible k-points): 5 s on 4 vCPUs (Intel Xeon).", "Together these used 1.8 vCPU-hours."]}}